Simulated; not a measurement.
{"formula": "LiFe2F6", "space_group": "P4_2nm", "property": "surface energy and band edges", "of": {"face": "(1 1 0)", "termination": "3 F, with Li2Fe4F6 at 1.32 Å beneath it as cut"}, "method": {"name": "r²SCAN+U (U = 2.5 eV on Fe) on a slab", "program": "dft", "known_error": "Magnets with a gap are untested, and on ten faces of other crystals ionisation energies were on average 0.8 eV too low in r²SCAN and 0.4 eV off in HSE06, and up to 1.7 and 1.1 too low. No slab in those tests had a U."}, "notes": ["The band edges are the crystal's own, and leave out the face's states in the gap.", "The moments are sizes, for each element's outermost atoms, however deep those lie. Each is within a sphere whose radius is about 0.4 of its atom's shortest bond, so a change in that bond at the face changes the value by that alone.", "The cut breaks 6.5 Fe–F (1.93 to 2.01 Å) and 3.3 Li–F (1.99 Å) bonds per nm², for the two new faces together.", "The slab is bare and stoichiometric. A learned potential (PET-OMat) chose its cut and starting positions, from which r²SCAN+U relaxed it, with its middle held. A reconstruction may have been missed.", "The remaining notes are on the crystal's structure and ground state.", "In our tests on five chlorides and bromides, the gap in r²SCAN with a U was up to 1.5 eV too narrow. We have tested no fluoride, whose gap may be several eV too narrow.", "r²SCAN+U can choose the wrong magnetic order, or give one to a crystal that really has none."], "caution": "Some of these results are doubtful; see the notes after them.", "values": {"surface_energy_J_per_m2": 0.79, "ionisation_energy_eV": 6.06, "electron_affinity_eV": 5.11, "gap_at_face_eV": 0.79, "empty_surface_states_below_conduction_bottom_eV": 0.17, "tensile_surface_stress_averaged_over_directions_N_per_m": 1.1, "outer_atoms_move_out_from_slab_middle_A": {"F": {"least": -0.03, "greatest": 0.12}}, "moment_within_spheres_of_topmost_atoms_μB": {"Fe": {"least": 3.4, "greatest": 3.99}}, "their_moment_within_spheres_in_the_crystal_μB": {"Fe": {"least": 3.46, "greatest": 4.08}}}, "structure": {"cell": {"a": 4.666, "c": 9.287}, "sites": [["Li", "2a", 0, 0, 0], ["Fe", "2a", 0, 0, 0.3301], ["Fe", "2a", 0, 0, 0.6624], ["F", "4c", 0.1986, 0.1986, 0.5072], ["F", "4c", 0.1952, 0.1952, 0.8222], ["F", "4c", 0.2074, 0.2074, 0.1606]], "relaxed_in": "r²SCAN+U (U = 2.5 eV on Fe)", "starting_structure": "a measured one from the Crystallography Open Database", "slab": {"atoms": 108, "thickness_A": 19.8, "surface_cell": {"a": 6.6, "b": 9.29, "gamma": 90.0}}}, "ground_state": {"method": "r²SCAN+U", "program": "dft", "energy_above_hull_meV_per_atom": 0, "magnetic_order": "antiferromagnetic"}, "notes_on_the_results": {"notes": ["Those differ slightly, which adds to the error of any difference between the runs, and can by itself fail a check.", "The slab was started in the crystal's magnetic order, and no other was tried at the face. Some Fe atoms near a face lost over 1.5 μB. That may be real, but the run may also have settled in a higher state, which would make its values false.", "A calculation of the band edges in HSE06 failed.", "In the slab's middle, the orbitals that have a U started from the crystal's own filling. Near its faces they went on from a thinner slab's, which had started from that too. The free atoms were slightly shaken. Some or all of the outer Fe ions ended in another filling than the crystal's. The outer ions' other fillings weren't searched, and one may lie lower."]}, "run_times": {"this_property": ["The learned potential PET-OMat, first guess at the structure, which DFT may not use (18 atoms): 8 s on 4 vCPUs (AMD EPYC).", "The learned potential PET-OMat, screening and relaxations of candidate slabs, 4 runs: from 46 s (at most 96 atoms, 1 face) to 3.8 min (at most 96 atoms, 11 faces) on 16 vCPUs (Intel Xeon), summing to 8.3 min.", "r²SCAN+U relaxation in a fixed cell, with its SCF unconverged (72 atoms, 12 k-points, spin-polarised, cell with vacuum): 35 min on 16 vCPUs (Intel Xeon).", "r²SCAN+U relaxation in a fixed cell (72 atoms, 12 k-points, spin-polarised, cell with vacuum, 11 steps): 4.6 h on 32 vCPUs (Intel Xeon).", "r²SCAN+U single point, 15 runs (spin-polarised): from 21 s (18 atoms, 196 k-points) to 8.2 min (54 atoms, 144 k-points, cell with vacuum) on 16 vCPUs, summing to 32 min.", "r²SCAN+U single point (108 atoms, 25 k-points, spin-polarised, cell with vacuum): 4.6 min on 32 vCPUs (AMD EPYC).", "r²SCAN+U relaxation in a fixed cell, 10 runs (spin-polarised): from 87 s (18 atoms, 224 k-points, 7 steps) to 68 min (108 atoms, 12 k-points, cell with vacuum, 9 steps) on 16 vCPUs, summing to 1.9 h.", "r²SCAN+U single point with band energies, 4 runs (spin-polarised): from 12 s (18 atoms, 128 k-points, bands at 1 k-point) to 10 min (108 atoms, 20 k-points, bands at 17 k-points, cell with vacuum) on 16 vCPUs, summing to 23 min.", "r²SCAN+U single point with band energies (18 atoms, 75 k-points, bands at 1 k-point, spin-polarised): 51 s on 4 vCPUs (Intel Xeon).", "HSE06 single point with band energies (18 atoms, 75 k-points, bands at 6 k-points, spin-polarised): 51 s on 16 vCPUs (AMD EPYC).", "HSE06 single point, with its SCF unconverged, 4 runs (spin-polarised, cell with vacuum): from 11 min to 19 min (both of those: 54 atoms, 8 k-points) on 16 vCPUs (AMD EPYC), summing to 62 min.", "r²SCAN+U single point, with its SCF unconverged (54 atoms, 49 k-points, spin-polarised, cell with vacuum): 35 min on 16 vCPUs (AMD EPYC).", "r²SCAN+U single point, out of memory (54 atoms, 49 k-points, spin-polarised, cell with vacuum): 4 s on 16 vCPUs (AMD EPYC).", "r²SCAN+U single point (54 atoms, 49 k-points, spin-polarised, cell with vacuum): 8.6 min on 16 vCPUs (AMD EPYC).", "r²SCAN+U single point, 2 runs (spin-polarised, cell with vacuum): 33 min (54 atoms, 144 k-points) and 3.0 h (108 atoms, 81 k-points) on 32 vCPUs (Intel Xeon).", "HSE06 single point (36 atoms, 25 k-points, spin-polarised, cell with vacuum): 94 min on 16 vCPUs (AMD EPYC).", "Together these used 375 vCPU-hours.", "These runs were for 4 cuts of its faces together."]}}